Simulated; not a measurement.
{"material": "HfZn₂ on diamond(001)", "family": "contacts to diamond", "design": {"semiconductor": "diamond", "face": "(001)", "contact": "HfZn2", "termination": null}, "name": "HfZn₂ on diamond(001)", "semiconductor": "diamond", "semiconductor_face": "(001)", "contact": "HfZn2", "contact_structure": "relaxed from COD 7221109", "contact_space_group": "Fd-3m", "spin": "none, so any magnetic order is left out", "terminating_element": null, "segregated_element": null, "method": "Periodic cells of alternating semiconductor and contact, each with two interfaces and its own orientation of the contact, which takes the strain. The learned potential PET-MAD chose each cell's endings and arrangement. Our DFT code then relaxed all but the semiconductor's middle in r²SCAN (PAW, 480 eV). A barrier joins r²SCAN's Fermi level to the bulk's HSE06 band edges through the electrostatic potential in that middle, with spin–orbit coupling in the valence edge. It and the interface energy are means of the cell's two interfaces. The interface energy is against the bulk semiconductor and the strained contact, whose strain energy is the learned potential's, at the chemical potentials given, which are in the middle of any range that is left free, and against the pure element for any added atoms. That with no reservoir has each cell at the potentials that favour it least, of those that the two crystals allow. A relaxation has settled once its forces are under 0.12 eV/Å and the next step promises under 0.03 eV, or once they are under 0.35 eV/Å and two steps have gained under 0.03 eV.", "check_against_measurements": {"summary": "This method failed its comparison with measurements on such contacts. Against published hole barriers of 38 contacts on bare or terminated diamond, it was 0.62 eV off (root mean square), and 0.31 eV too high on average. The difference between two contacts or terminations was 0.66 eV off, which ties with the 0.67 eV of predicting none. Compounds and interface energies are unchecked. That comparison came before terminated faces were made to keep their order, and a rerun of most of those cases was no better. The calculated gap is 5.30 eV, against a measured 5.47 (as quoted by Baumann and Nemanich, Journal of Applied Physics 83, 2072, 1998). So these values are this method's, and aren't known to be a real contact's.", "properties": {}}, "notes": ["every interface is clean and at 0 K; the search lets the outer 3 to 4 Å of each crystal mix, which for a reactive metal can take up most or all of the contact, as that may be only 11 Å thick", "the search is short and can miss the lowest arrangement, and the barriers have no image lowering or band bending", "the k-mesh is shifted to leave out the zone's centre, so states at a band's very edge aren't sampled; a negative barrier means that the Fermi level lies in the band, and its size is rough", "VASP supplied the band edges' small steps from the k-mesh to the true extrema, and the spin–orbit shift"], "electron_barrier_eV": 4.19, "hole_barrier_eV": 1.11, "hse06_band_gap_eV": 5.3, "interface_energy_J_per_m2": 3.12, "interface_energy_with_no_reservoir_J_per_m2": 3.22, "values_are": "means over the cells", "cells_without_a_result": 0, "barrier_standard_error_eV": 0.1, "barrier_standard_error_is": "from the 0.14 eV by which such a contact's cells usually scatter", "chemical_potentials_against_the_elements_eV": {"C": 0.0, "Hf": -0.38, "Zn": -0.19}, "cells": [{"contact_face": "(110)", "contact_strains_percent": [3.7, -2.2], "area_angstrom2": 38.0, "formula": "C132Hf12Zn22", "electron_barrier_eV": 4.14, "hole_barrier_eV": 1.15, "interface_energy_J_per_m2": 3.03, "k_mesh": [6, 4, 1], "largest_force_eV_per_angstrom": 0.226, "relaxation_settled": true, "thickest_mixed_layer_angstrom": 0.0, "contact_atoms": 34, "contact_atoms_over_3.6_angstrom_from_the_semiconductors": 22, "structure_from_the_learned_potential": {"lattice_angstrom": [[5.035, 0.0, 0.0], [0.0, 7.553, 0.0], [1.26, 3.682, 34.633]], "species": ["Hf", "Hf", "Zn", "Zn", "Zn", "Zn", "Hf", "Zn", "Zn", "Hf", "C", "C", "C", "C", "C", "C", "C", "C", "C", "C", "C", "C", "C", "C", "C", "C", "C", "C", "C", "C", "C", "C", "C", "C", "C", "C", "C", "C", "C", "C", "C", "C", "C", "C", "C", "C", "C", "C", "C", "C", "C", "C", "C", "C", "C", "C", "C", "C", "C", "C", "C", "C", "C", "C", "C", "C", "C", "C", "C", "C", "C", "C", "C", "C", "C", "C", "C", "C", "C", "C", "C", "C", "C", "C", "C", "C", "C", "C", "C", "C", "C", "C", "C", "C", "C", "C", "C", "C", "C", "C", "C", "C", "C", "C", "C", "C", "C", "C", "C", "C", "C", "C", "C", "C", "C", "C", "C", "C", "C", "C", "C", "C", "C", "C", "C", "C", "C", "C", "C", "C", "C", "C", "C", "C", "C", "C", "C", "C", "C", "C", "C", "C", "Hf", "Zn", "Zn", "Hf", "Zn", "Zn", "Zn", "Zn", "Hf", "Hf", "Zn", "Zn", "Zn", "Zn", "Hf", "Hf", "Zn", "Zn", "Zn", "Zn", "Hf", "Hf", "Zn", "Zn"], "cartesian_positions_angstrom": [[3.782, 1.636, -13.971], [1.264, 3.47, -13.961], [2.528, 6.368, -13.868], [5.031, 6.371, -13.865], [3.783, 4.378, -12.774], [1.266, 0.739, -12.599], [1.263, 5.286, -11.397], [2.516, 2.675, -11.337], [0.007, 2.678, -11.331], [3.782, 7.457, -11.082], [2.529, 1.215, -9.842], [5.033, 1.216, -9.84], [2.503, 4.179, -9.706], [0.02, 4.178, -9.702], [2.532, 5.9, -9.691], [5.034, 5.899, -9.689], [1.264, 1.24, -9.036], [3.781, 1.26, -8.979], [3.776, 3.881, -8.915], [3.782, 6.212, -8.873], [1.266, 6.215, -8.868], [1.265, 3.863, -8.859], [1.26, 2.533, -8.063], [3.774, 2.56, -8.07], [1.262, 7.529, -8.054], [3.78, 7.537, -8.026], [3.782, 5.032, -7.896], [1.26, 5.041, -7.889], [2.518, 2.527, -7.163], [5.034, 2.526, -7.165], [5.036, 7.547, -7.144], [2.522, 7.546, -7.143], [2.522, 5.04, -7.053], [5.037, 5.04, -7.046], [2.519, 1.268, -6.261], [-0.004, 1.267, -6.261], [5.035, 3.766, -6.215], [2.52, 6.302, -6.202], [2.517, 3.769, -6.216], [5.037, 6.306, -6.201], [3.774, 1.266, -5.356], [1.259, 1.265, -5.358], [1.259, 3.762, -5.331], [1.261, 6.305, -5.32], [3.776, 3.76, -5.334], [3.777, 6.308, -5.322], [3.778, 2.519, -4.449], [3.776, 0.007, -4.449], [1.259, 0.008, -4.451], [1.258, 2.518, -4.452], [3.776, 5.03, -4.446], [1.26, 5.031, -4.448], [2.518, 0.0, -3.561], [2.518, 2.518, -3.561], [2.518, 5.036, -3.561], [0.0, 0.0, -3.561], [0.0, 2.518, -3.561], [0.0, 5.036, -3.561], [2.518, 1.259, -2.67], [2.518, 3.777, -2.67], [2.518, 6.294, -2.67], [0.0, 1.259, -2.67], [0.0, 3.777, -2.67], [5.036, 6.294, -2.67], [3.777, 6.294, -1.78], [3.777, 1.259, -1.78], [3.777, 3.777, -1.78], [1.259, 6.294, -1.78], [1.259, 1.259, -1.78], [1.259, 3.777, -1.78], [3.777, 7.553, -0.89], [3.777, 2.518, -0.89], [3.777, 5.036, -0.89], [1.259, 7.553, -0.89], [1.259, 2.518, -0.89], [1.259, 5.036, -0.89], [0.0, 5.036, 0.0], [0.0, 0.0, 0.0], [0.0, 2.518, 0.0], [2.518, 5.036, 0.0], [2.518, 0.0, 0.0], [2.518, 2.518, 0.0], [0.0, 6.294, 0.89], [0.0, 1.259, 0.89], [0.0, 3.777, 0.89], [2.518, 6.294, 0.89], [2.518, 1.259, 0.89], [2.518, 3.777, 0.89], [1.259, 3.777, 1.78], [1.259, 6.294, 1.78], [1.259, 1.259, 1.78], [3.777, 3.777, 1.78], [3.777, 6.294, 1.78], [3.777, 1.259, 1.78], [1.259, 5.036, 2.67], [1.259, 7.553, 2.67], [1.259, 2.518, 2.67], [3.777, 5.036, 2.67], [3.777, 7.553, 2.67], [3.777, 2.518, 2.67], [2.518, 2.518, 3.561], [2.518, 5.036, 3.561], [2.518, 0.0, 3.561], [5.036, 2.518, 3.561], [5.036, 5.036, 3.561], [5.036, 0.0, 3.561], [0.004, 6.282, 4.437], [2.524, 6.281, 4.441], [-0.001, 1.274, 4.438], [2.523, 1.275, 4.442], [5.039, 3.772, 4.472], [2.524, 3.777, 4.473], [1.263, 6.278, 5.32], [3.784, 6.277, 5.313], [1.259, 1.267, 5.318], [3.782, 1.272, 5.325], [3.782, 3.768, 5.38], [1.262, 3.772, 5.376], [1.261, 7.552, 6.158], [3.772, -0.005, 6.155], [3.775, 5.044, 6.262], [1.262, 5.035, 6.27], [3.778, 2.506, 6.279], [1.264, 2.504, 6.272], [2.515, 7.546, 7.003], [5.037, 0.002, 7.011], [5.033, 5.05, 7.148], [2.522, 5.048, 7.177], [5.039, 2.476, 7.179], [2.517, 2.494, 7.178], [2.518, 1.161, 7.979], [2.516, 6.373, 7.976], [5.03, 6.378, 7.996], [5.039, 1.155, 8.03], [5.039, 3.769, 8.097], [2.522, 3.788, 8.152], [3.776, 6.687, 8.81], [1.253, 6.688, 8.808], [1.276, 0.853, 8.819], [3.764, 0.853, 8.821], [1.254, 3.809, 8.958], [3.787, 3.811, 8.959], [5.038, 5.126, 10.194], [1.262, 2.348, 10.45], [3.774, 2.348, 10.449], [2.518, 7.3, 10.519], [2.523, 4.294, 11.709], [5.038, 0.663, 11.899], [1.255, 6.221, 12.983], [3.788, 6.221, 12.984], [2.524, 1.564, 13.082], [5.043, 3.403, 13.086], [2.525, 4.366, 14.311], [5.041, 0.559, 14.373], [1.265, 2.477, 15.614], [3.781, 2.477, 15.614], [5.04, 5.298, 15.582], [2.522, 7.174, 15.579], [5.042, 0.583, 16.876], [2.521, 4.359, 16.875], [3.78, 6.244, 18.133], [1.266, 6.244, 18.134], [2.521, 1.539, 18.17], [5.04, 3.419, 18.174], [2.525, 4.354, 19.435], [5.04, 0.607, 19.38]]}, "structure_relaxed_in_r2scan": {"lattice_angstrom": [[5.035, 0.0, 0.0], [0.0, 7.553, 0.0], [1.259, 3.542, 34.678]], "species": ["Hf", "Hf", "Zn", "Zn", "Zn", "Zn", "Hf", "Zn", "Zn", "Hf", "C", "C", "C", "C", "C", "C", "C", "C", "C", "C", "C", "C", "C", "C", "C", "C", "C", "C", "C", "C", "C", "C", "C", "C", "C", "C", "C", "C", "C", "C", "C", "C", "C", "C", "C", "C", "C", "C", "C", "C", "C", "C", "C", "C", "C", "C", "C", "C", "C", "C", "C", "C", "C", "C", "C", "C", "C", "C", "C", "C", "C", "C", "C", "C", "C", "C", "C", "C", "C", "C", "C", "C", "C", "C", "C", "C", "C", "C", "C", "C", "C", "C", "C", "C", "C", "C", "C", "C", "C", "C", "C", "C", "C", "C", "C", "C", "C", "C", "C", "C", "C", "C", "C", "C", "C", "C", "C", "C", "C", "C", "C", "C", "C", "C", "C", "C", "C", "C", "C", "C", "C", "C", "C", "C", "C", "C", "C", "C", "C", "C", "C", "C", "Hf", "Zn", "Zn", "Hf", "Zn", "Zn", "Zn", "Zn", "Hf", "Hf", "Zn", "Zn", "Zn", "Zn", "Hf", "Hf", "Zn", "Zn", "Zn", "Zn", "Hf", "Hf", "Zn", "Zn"], "cartesian_positions_angstrom": [[3.775, 1.686, -13.942], [1.257, 3.545, -13.959], [2.522, 6.421, -13.843], [5.027, 6.421, -13.843], [3.774, 4.411, -12.783], [1.257, 0.809, -12.641], [1.256, 5.305, -11.365], [2.518, 2.692, -11.345], [-0.005, 2.692, -11.345], [3.775, 7.498, -11.093], [2.517, 1.213, -9.84], [5.034, 1.213, -9.84], [2.498, 4.16, -9.712], [0.011, 4.159, -9.715], [2.532, 5.92, -9.701], [5.018, 5.919, -9.699], [1.258, 1.244, -9.016], [3.775, 1.264, -8.972], [3.772, 3.869, -8.91], [3.774, 6.2, -8.862], [1.258, 6.216, -8.872], [1.254, 3.862, -8.867], [1.259, 2.535, -8.064], [3.776, 2.55, -8.067], [1.257, 7.532, -8.06], [3.774, 7.535, -8.04], [3.774, 5.023, -7.897], [1.257, 5.035, -7.899], [2.517, 2.523, -7.162], [5.036, 2.525, -7.163], [5.033, 7.541, -7.151], [2.516, 7.541, -7.152], [2.515, 5.032, -7.051], [5.033, 5.032, -7.051], [2.516, 1.256, -6.267], [0.0, 1.258, -6.267], [5.038, 3.762, -6.214], [2.517, 6.301, -6.21], [2.516, 3.762, -6.216], [5.033, 6.301, -6.209], [3.776, 1.259, -5.365], [1.259, 1.26, -5.362], [1.26, 3.76, -5.33], [1.257, 6.303, -5.329], [3.776, 3.761, -5.336], [3.775, 6.305, -5.326], [3.777, 2.511, -4.454], [3.776, 0.006, -4.452], [1.259, 0.004, -4.453], [1.258, 2.51, -4.451], [3.776, 5.03, -4.448], [1.259, 5.033, -4.448], [2.518, 0.0, -3.561], [2.518, 2.518, -3.561], [2.518, 5.036, -3.561], [0.0, 0.0, -3.561], [0.0, 2.518, -3.561], [0.0, 5.036, -3.561], [2.518, 1.259, -2.67], [2.518, 3.777, -2.67], [2.518, 6.294, -2.67], [0.0, 1.259, -2.67], [0.0, 3.777, -2.67], [5.036, 6.294, -2.67], [3.777, 6.294, -1.78], [3.777, 1.259, -1.78], [3.777, 3.777, -1.78], [1.259, 6.294, -1.78], [1.259, 1.259, -1.78], [1.259, 3.777, -1.78], [3.777, 7.553, -0.89], [3.777, 2.518, -0.89], [3.777, 5.036, -0.89], [1.259, 7.553, -0.89], [1.259, 2.518, -0.89], [1.259, 5.036, -0.89], [0.0, 5.036, 0.0], [0.0, 0.0, 0.0], [0.0, 2.518, 0.0], [2.518, 5.036, 0.0], [2.518, 0.0, 0.0], [2.518, 2.518, 0.0], [0.0, 6.294, 0.89], [0.0, 1.259, 0.89], [0.0, 3.777, 0.89], [2.518, 6.294, 0.89], [2.518, 1.259, 0.89], [2.518, 3.777, 0.89], [1.259, 3.777, 1.78], [1.259, 6.294, 1.78], [1.259, 1.259, 1.78], [3.777, 3.777, 1.78], [3.777, 6.294, 1.78], [3.777, 1.259, 1.78], [1.259, 5.036, 2.67], [1.259, 7.553, 2.67], [1.259, 2.518, 2.67], [3.777, 5.036, 2.67], [3.777, 7.553, 2.67], [3.777, 2.518, 2.67], [2.518, 2.518, 3.561], [2.518, 5.036, 3.561], [2.518, 0.0, 3.561], [5.036, 2.518, 3.561], [5.036, 5.036, 3.561], [5.036, 0.0, 3.561], [-0.004, 6.283, 4.44], [2.516, 6.283, 4.444], [-0.001, 1.272, 4.443], [2.515, 1.273, 4.443], [5.032, 3.774, 4.474], [2.515, 3.774, 4.47], [1.254, 6.286, 5.325], [3.776, 6.286, 5.327], [1.257, 1.272, 5.327], [3.775, 1.271, 5.326], [3.771, 3.776, 5.376], [1.258, 3.778, 5.377], [1.258, 7.557, 6.168], [3.774, 0.003, 6.168], [3.772, 5.044, 6.264], [1.262, 5.045, 6.265], [3.776, 2.51, 6.276], [1.255, 2.51, 6.277], [2.516, 7.552, 7.018], [5.034, 0.006, 7.016], [5.035, 5.055, 7.147], [2.517, 5.055, 7.177], [5.032, 2.482, 7.189], [2.516, 2.503, 7.179], [2.516, 1.174, 7.982], [2.516, 6.37, 7.99], [5.032, 6.382, 7.982], [5.034, 1.161, 8.03], [5.033, 3.775, 8.085], [2.517, 3.794, 8.133], [3.789, 6.669, 8.817], [1.241, 6.668, 8.816], [1.275, 0.876, 8.83], [3.757, 0.877, 8.831], [1.256, 3.821, 8.956], [3.776, 3.82, 8.957], [5.033, 5.089, 10.21], [1.254, 2.343, 10.462], [3.777, 2.343, 10.463], [2.515, 7.283, 10.483], [2.516, 4.226, 11.759], [5.033, 0.625, 11.9], [1.251, 6.168, 12.961], [3.781, 6.168, 12.961], [2.516, 1.491, 13.076], [5.034, 3.349, 13.061], [2.516, 4.301, 14.327], [5.034, 0.484, 14.389], [1.256, 2.416, 15.626], [3.776, 2.416, 15.626], [5.034, 5.231, 15.59], [2.516, 7.11, 15.623], [5.034, 0.513, 16.898], [2.516, 4.289, 16.898], [3.776, 6.162, 18.17], [1.256, 6.162, 18.17], [2.516, 1.47, 18.175], [5.034, 3.348, 18.207], [2.516, 4.278, 19.47], [5.034, 0.541, 19.408]]}}, {"contact_face": "(100)", "contact_strains_percent": [-2.2, -2.2], "area_angstrom2": 25.4, "formula": "C84Hf7Zn16", "electron_barrier_eV": 4.23, "hole_barrier_eV": 1.06, "interface_energy_J_per_m2": 3.2, "k_mesh": [6, 6, 1], "largest_force_eV_per_angstrom": 0.252, "relaxation_settled": true, "thickest_mixed_layer_angstrom": 0.0, "contact_atoms": 23, "contact_atoms_over_3.6_angstrom_from_the_semiconductors": 13, "structure_from_the_learned_potential": {"lattice_angstrom": [[5.035, 0.0, 0.0], [0.0, 5.035, 0.0], [0.006, 0.003, 33.358]], "species": ["Hf", "Zn", "Zn", "Hf", "Zn", "Zn", "C", "C", "C", "C", "C", "C", "C", "C", "C", "C", "C", "C", "C", "C", "C", "C", "C", "C", "C", "C", "C", "C", "C", "C", "C", "C", "C", "C", "C", "C", "C", "C", "C", "C", "C", "C", "C", "C", "C", "C", "C", "C", "C", "C", "C", "C", "C", "C", "C", "C", "C", "C", "C", "C", "C", "C", "C", "C", "C", "C", "C", "C", "C", "C", "C", "C", "C", "C", "C", "C", "C", "C", "C", "C", "C", "C", "C", "C", "C", "C", "C", "C", "C", "C", "Zn", "Zn", "Hf", "Zn", "Zn", "Hf", "Zn", "Zn", "Hf", "Zn", "Zn", "Hf", "Zn", "Zn", "Hf", "Zn", "Zn"], "cartesian_positions_angstrom": [[2.522, 5.036, -12.99], [1.271, 2.518, -12.17], [3.773, 2.52, -12.17], [5.041, 5.031, -10.732], [2.523, 3.812, -10.379], [2.523, 1.236, -10.372], [4.182, 3.816, -8.85], [0.853, 3.807, -8.859], [4.18, 1.241, -8.853], [0.846, 1.242, -8.856], [1.164, 2.524, -8.068], [3.874, 2.53, -8.063], [3.869, 0.012, -7.994], [1.171, 5.042, -8.0], [2.515, 2.522, -7.225], [2.521, 5.044, -7.181], [5.04, 2.522, -7.05], [5.036, 0.003, -7.011], [2.518, 1.273, -6.28], [2.518, 3.774, -6.283], [0.002, 3.774, -6.178], [5.036, 1.267, -6.18], [3.763, 3.767, -5.339], [1.274, 1.261, -5.337], [3.764, 1.26, -5.336], [1.276, 3.768, -5.335], [3.764, 2.515, -4.447], [1.274, 5.034, -4.451], [3.764, 5.03, -4.452], [1.271, 2.515, -4.447], [2.518, 2.518, -3.561], [2.518, 0.0, -3.561], [0.0, 2.518, -3.561], [0.0, 0.0, -3.561], [2.518, 3.777, -2.67], [2.518, 1.259, -2.67], [0.0, 3.777, -2.67], [0.0, 1.259, -2.67], [3.777, 1.259, -1.78], [3.777, 3.777, -1.78], [1.259, 1.259, -1.78], [1.259, 3.777, -1.78], [3.777, 2.518, -0.89], [3.777, 5.036, -0.89], [1.259, 2.518, -0.89], [1.259, 5.036, -0.89], [0.0, 0.0, 0.0], [0.0, 2.518, 0.0], [2.518, 0.0, 0.0], [2.518, 2.518, 0.0], [0.0, 1.259, 0.89], [0.0, 3.777, 0.89], [2.518, 1.259, 0.89], [2.518, 3.777, 0.89], [1.259, 3.777, 1.78], [1.259, 1.259, 1.78], [3.777, 3.777, 1.78], [3.777, 1.259, 1.78], [1.259, 0.0, 2.67], [1.259, 2.518, 2.67], [3.777, 0.0, 2.67], [3.777, 2.518, 2.67], [2.518, 2.518, 3.561], [2.518, 0.0, 3.561], [5.036, 2.518, 3.561], [5.036, 0.0, 3.561], [5.035, 1.244, 4.447], [5.036, 3.79, 4.445], [2.519, 3.789, 4.45], [2.518, 1.248, 4.449], [3.78, 1.249, 5.341], [1.255, 3.792, 5.342], [3.782, 3.793, 5.34], [1.254, 1.245, 5.339], [3.777, 2.523, 6.181], [1.256, 2.518, 6.177], [3.772, -0.001, 6.286], [1.254, 5.037, 6.293], [2.515, 2.518, 7.013], [5.037, 2.516, 7.047], [2.514, 5.039, 7.2], [5.028, 5.036, 7.229], [2.518, 3.684, 8.0], [2.518, 1.354, 8.001], [5.036, 3.68, 8.063], [5.035, 1.356, 8.066], [1.286, 3.369, 8.856], [1.285, 1.668, 8.864], [3.75, 3.369, 8.858], [3.751, 1.668, 8.866], [1.291, 5.037, 10.38], [3.749, 5.036, 10.379], [2.523, 2.522, 10.743], [5.04, 1.258, 12.17], [5.041, 3.79, 12.175], [2.525, 5.038, 12.995], [3.781, 2.523, 13.929], [1.274, 2.521, 13.923], [5.046, 5.039, 14.872], [2.528, 1.261, 15.756], [2.526, 3.784, 15.757], [5.044, 2.52, 16.683], [1.27, 5.041, 17.604], [3.785, 5.04, 17.604], [2.53, 2.523, 18.489], [5.046, 3.788, 19.434], [5.046, 1.26, 19.434]]}, "structure_relaxed_in_r2scan": {"lattice_angstrom": [[5.035, 0.0, 0.0], [0.0, 5.035, 0.0], [0.012, -0.007, 33.385]], "species": ["Hf", "Zn", "Zn", "Hf", "Zn", "Zn", "C", "C", "C", "C", "C", "C", "C", "C", "C", "C", "C", "C", "C", "C", "C", "C", "C", "C", "C", "C", "C", "C", "C", "C", "C", "C", "C", "C", "C", "C", "C", "C", "C", "C", "C", "C", "C", "C", "C", "C", "C", "C", "C", "C", "C", "C", "C", "C", "C", "C", "C", "C", "C", "C", "C", "C", "C", "C", "C", "C", "C", "C", "C", "C", "C", "C", "C", "C", "C", "C", "C", "C", "C", "C", "C", "C", "C", "C", "C", "C", "C", "C", "C", "C", "Zn", "Zn", "Hf", "Zn", "Zn", "Hf", "Zn", "Zn", "Hf", "Zn", "Zn", "Hf", "Zn", "Zn", "Hf", "Zn", "Zn"], "cartesian_positions_angstrom": [[2.513, 5.039, -12.984], [1.268, 2.52, -12.168], [3.757, 2.52, -12.168], [5.032, 5.037, -10.69], [2.515, 3.809, -10.352], [2.514, 1.234, -10.349], [4.159, 3.803, -8.849], [0.874, 3.802, -8.852], [4.159, 1.242, -8.851], [0.871, 1.245, -8.854], [1.169, 2.522, -8.052], [3.862, 2.522, -8.048], [3.862, 0.006, -7.991], [1.174, 5.041, -7.996], [2.514, 2.526, -7.212], [2.517, 5.043, -7.182], [5.036, 2.523, -7.049], [5.037, 0.003, -7.018], [2.517, 1.269, -6.279], [2.518, 3.781, -6.277], [0.002, 3.776, -6.18], [5.036, 1.268, -6.183], [3.767, 3.775, -5.339], [1.27, 1.267, -5.34], [3.767, 1.266, -5.342], [1.271, 3.778, -5.338], [3.763, 2.519, -4.45], [1.271, 5.041, -4.451], [3.764, 5.038, -4.452], [1.271, 2.522, -4.449], [2.518, 2.518, -3.561], [2.518, 0.0, -3.561], [0.0, 2.518, -3.561], [0.0, 0.0, -3.561], [2.518, 3.777, -2.67], [2.518, 1.259, -2.67], [0.0, 3.777, -2.67], [0.0, 1.259, -2.67], [3.777, 1.259, -1.78], [3.777, 3.777, -1.78], [1.259, 1.259, -1.78], [1.259, 3.777, -1.78], [3.777, 2.518, -0.89], [3.777, 5.036, -0.89], [1.259, 2.518, -0.89], [1.259, 5.036, -0.89], [0.0, 0.0, 0.0], [0.0, 2.518, 0.0], [2.518, 0.0, 0.0], [2.518, 2.518, 0.0], [0.0, 1.259, 0.89], [0.0, 3.777, 0.89], [2.518, 1.259, 0.89], [2.518, 3.777, 0.89], [1.259, 3.777, 1.78], [1.259, 1.259, 1.78], [3.777, 3.777, 1.78], [3.777, 1.259, 1.78], [1.259, 0.0, 2.67], [1.259, 2.518, 2.67], [3.777, 0.0, 2.67], [3.777, 2.518, 2.67], [2.518, 2.518, 3.561], [2.518, 0.0, 3.561], [5.036, 2.518, 3.561], [5.036, 0.0, 3.561], [5.032, 1.245, 4.449], [5.035, 3.789, 4.448], [2.518, 3.788, 4.451], [2.517, 1.247, 4.451], [3.779, 1.244, 5.342], [1.256, 3.792, 5.34], [3.78, 3.793, 5.341], [1.254, 1.244, 5.338], [3.779, 2.519, 6.176], [1.256, 2.518, 6.177], [3.78, -0.0, 6.289], [1.254, 5.036, 6.288], [2.518, 2.517, 7.015], [5.036, 2.516, 7.043], [2.517, 5.034, 7.192], [5.035, 5.035, 7.228], [2.52, 3.685, 7.997], [2.52, 1.348, 7.995], [5.034, 3.678, 8.054], [5.035, 1.354, 8.054], [1.281, 3.393, 8.855], [1.281, 1.642, 8.854], [3.756, 3.392, 8.857], [3.756, 1.643, 8.857], [1.289, 5.034, 10.357], [3.75, 5.034, 10.356], [2.518, 2.516, 10.696], [5.038, 1.243, 12.175], [5.038, 3.788, 12.175], [2.521, 5.033, 12.99], [3.779, 2.515, 13.928], [1.265, 2.515, 13.927], [5.039, 5.032, 14.891], [2.523, 1.255, 15.764], [2.522, 3.774, 15.765], [5.041, 2.513, 16.7], [1.266, 5.032, 17.631], [3.782, 5.032, 17.631], [2.524, 2.514, 18.504], [5.042, 3.776, 19.468], [5.042, 1.253, 19.467]]}}], "notes_on_the_results": {"notes": ["the search could add or remove atoms at the chemical potentials given, as if from a reservoir, and the interface energy includes what that gained; had the two crystals been their only source, with pure elements left over, the same cells would give 3.22 J/m², or less if those elements reacted in turn"]}, "run_times": ["structure search with the learned potential PET-MAD, 2 runs (107 to 166 atoms): 927 to 1,274 s each on 16 vCPUs (AMD EPYC).", "r²SCAN relaxation in our DFT code, 2 runs (107 to 166 atoms): 153 to 568 s each on 16 vCPUs (AMD EPYC).", "r²SCAN single point in our DFT code (166 atoms): 465 s on 16 vCPUs (AMD EPYC).", "r²SCAN single point in our DFT code (107 atoms): 194 s on 16 vCPUs (AMD EPYC)."]}